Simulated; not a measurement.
{"formula": "WCr8", "space_group": "I4/mmm", "property": "electric field gradients and quadrupole couplings", "method": {"name": "r²SCAN", "program": "dft", "known_error": "In our tests on 74 crystals, none a known magnet or with a U, 83 quadrupole couplings lay typically 10% from the measured ones, but small ones can be far off, and in four salts with nearly degenerate d orbitals Fe's Mössbauer splittings were mostly 1.6 to 3 times too large."}, "notes": ["The gradients are for atoms at rest. Vzz is the tensor's principal value of largest size. A coupling is the size of eQVzz/h, for the isotope's tabulated quadrupole moment Q (Stone, IAEA, INDC(NDS)-0833, 2021). A site's number counts its element's sites in the structure's order.", "Spin–orbit coupling is left out, which can move the gradients at and beside W. In our tests it moved some heavy elements' by next to nothing, and Bi's in Bi₂Se₃ by over half.", "We haven't compared a gradient at W with measurement, so the known error doesn't cover it.", "The gradients are those of the magnetic state, whose order, uneven filling of the orbitals or slight distortion can give a site a gradient or an asymmetry that the structure's symmetry forbids. Where it makes a site's atoms differ, the largest is given. An NQR line leaves out the hyperfine field of that order, which would split it.", "The remaining notes are on the crystal's structure and ground state.", "r²SCAN puts the magnetic metals Cr, Fe and Co too low in energy beside many of their compounds, so one that has been made can seem unstable, most of all where that element is among its competing phases.", "The magnetic orders were compared without spin–orbit coupling, which is strong on W, and can change which is lowest.", "r²SCAN can give a metal moments that are too large, or that the real one lacks, and can choose the wrong order."], "caution": "Some of these results are doubtful; see the notes after them.", "values": {"sites": {"W": {"Vzz_1e21_V_per_m2": -10.9, "asymmetry": 0.0}, "Cr1": {"Vzz_1e21_V_per_m2": 0.87, "asymmetry": 0.62, "Vzz_axis": "at right angles to c", "isotope": "53Cr", "quadrupole_coupling_size_MHz": 3.14, "highest_NQR_line_MHz": 1.67}, "Cr2": {"Vzz_1e21_V_per_m2": -1.07, "asymmetry": 0.51, "Vzz_axis": "at right angles to c", "isotope": "53Cr", "quadrupole_coupling_size_MHz": 3.87, "highest_NQR_line_MHz": 2.02}}}, "structure": {"cell": {"a": 8.924, "c": 2.982}, "sites": [["W", "2a", 0, 0, 0], ["Cr", "8h", 0.3325, 0.3325, 0], ["Cr", "8i", 0.3351, 0, 0]], "relaxed_in": "r²SCAN", "starting_structure": "a calculated one from the Alexandria database"}, "ground_state": {"method": "r²SCAN", "program": "dft", "energy_above_hull_meV_per_atom": 74, "magnetic_order": "antiferromagnetic"}, "notes_on_the_results": {"notes": ["By Löwdin's projections, Cr1's d orbitals hold 5.11 electrons, and dxy + dx²−y² − (dxz + dyz)/2 − dz² is +0.03, with z along the axis of Vzz; Cr2's d orbitals hold 5.05 electrons, and dxy + dx²−y² − (dxz + dyz)/2 − dz² is −0.01, with z along the axis of Vzz. These counts move charge from anions to cations, so they compare only between sites with like neighbours, and to about 0.03 electron. A positive imbalance makes Vzz more positive, but uneven p orbitals, which aren't counted, often outweigh it.", "At W, a coarser mesh of k-points may change the gradient by up to a quarter, or by 0.04 × 10²¹ V/m² where it is small."]}, "run_times": {"this_property": ["r²SCAN single point with electric field gradients, 2 runs (18 atoms, spin-polarised): 28 s (352 k-points) and 44 s (750 k-points) on 16 vCPUs (AMD EPYC).", "r²SCAN single point (18 atoms, 352 k-points, spin-polarised): 32 s on 16 vCPUs (AMD EPYC).", "Together these used 28 vCPU-minutes."]}}